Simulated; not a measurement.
{"formula": "ScRh3Sn2", "space_group": "P-3m1", "property": "orbital make-up of the electronic states", "method": {"name": "r²SCAN, with Löwdin's projections of the states", "program": "our DFT code", "known_error": "In our tests on 61 crystals, our DFT code and VASP agreed within 0.05 eV on a centre and 1 point on a share nine times in ten, but another choice of orbitals often changes a share by 10 to 60% of itself, and typically moves a centre by 0.1 eV, or by 0.3 for an early metal's d and 0.7 for a metal's p."}, "notes": ["Our DFT code projects the states on free atoms' orbitals, made orthogonal by Löwdin's method, and our own script averages over energy, so counts and shares are approximate.", "A shell's centre is the mean energy of the middle 80% of its filled states, over all its element's atoms, and its marks are the means around their 10% and 90% points. Its count includes its share of the bonds, so a formally empty shell has one too.", "Energies are from the Fermi level, and states are counted down to −12 eV, or −17 for Sc 3d, Sn 5s and Sn 5p. A shell may have gaps between its marks, so its centre is a mean and needn't be a level. Weight in a distant band can pull a mark far out, and the centre too.", "Densities of states are of both spins, and are converged to about 5%, except beside narrow peaks and in dips. Those at the Fermi level are averaged over about 0.1 eV, so beside a steep edge they take in its tail.", "The rest of the states lies in shells that aren't named, such as most elements' outer s, or in no orbital, as between the atoms. Most metals' empty p shells aren't projected on, so their neighbours' counts and shares take in part of that weight.", "The d shell of Sc is wide enough to take in part of the neighbours' states, so its weight in the filled states and at the Fermi level can be too high.", "These states are calculated without spin–orbit coupling, which would split Sn 5p."], "structure": {"cell": {"a": 4.563, "c": 5.559}, "sites": [["Sc", "1a", 0, 0, 0], ["Rh", "1b", 0, 0, 0.5], ["Rh", "2d", "1/3", "2/3", 0.2143], ["Sn", "2d", "1/3", "2/3", 0.6976]], "relaxed_in": "r²SCAN", "starting_structure": "a calculated one from the Alexandria database"}, "values": {"filled_shells": {"Sc 3d": {"electrons_per_atom": 1.8, "centre_eV": -2.93, "lower_mark_eV": -6.1, "upper_mark_eV": -0.7}, "Rh 4d": {"electrons_per_atom": 8.5, "centre_eV": -2.81, "lower_mark_eV": -4.7, "upper_mark_eV": -1.2}, "Sn 5s": {"electrons_per_atom": 1.3, "centre_eV": -8.75, "lower_mark_eV": -10.2, "upper_mark_eV": -5.0}, "Sn 5p": {"electrons_per_atom": 2.7, "centre_eV": -4.14, "lower_mark_eV": -6.4, "upper_mark_eV": -1.2}}, "states_at_the_fermi_level_per_eV_per_atom": 0.63, "mean_states_per_eV_per_atom_in_ranges_from_the_fermi_level": {"−1.5 to 0 eV": 0.46, "−0.3 to 0 eV": 0.63, "0 to 0.3 eV": 0.61, "0 to 1.5 eV": 0.56}, "shares_at_the_fermi_level_percent": {"Rh 4d": 61, "Sn 5p": 17, "Sc 3d": 9, "Sn 5s": 3, "the rest": 10}, "states_at_the_fermi_level_per_eV_per_atom_of_its_element": {"Sc 3d": 0.34, "Rh 4d": 0.77, "Sn 5s": 0.056, "Sn 5p": 0.32}}, "ground_state": {"method": "r²SCAN", "program": "our DFT code", "energy_above_hull_meV_per_atom": 60, "magnetic_order": "none"}, "notes_on_the_results": {"notes": ["Within 1.5 eV of the Fermi level the density of states, per eV and atom and averaged over about 0.1 eV, is highest (0.85) at the lower end of that range. Within 1.5 eV of the Fermi level it is lowest (0.24) at −0.90 eV."]}, "run_times": {"this_property": ["Our DFT code, r²SCAN single point with density of states (6 atoms, 567 k-points, 3,468-point k-mesh for the density of states): 12 s on 16 vCPUs (AMD EPYC)."]}}